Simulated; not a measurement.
{"formula": "NaZnCo2F8", "space_group": "Cmmm", "property": "magnetic ground state among collinear orders", "method": {"name": "r²SCAN+U (U = 2.3 eV on Co)", "program": "dft", "known_error": "On oxides and halides with a U in our tests, it told rightly whether a magnet has a net moment or is an antiferromagnet in 158 of 184, missed measured ordered moments by 0.3 μB on average, and gave an order to 10 of 11 that really have none. Its competing phases and elements may have used any of our builds. Put on one zero, their energies agreed within 0.13 meV per atom in nine of ten, but about one magnetic run in fifty ended in another state."}, "notes": ["The moments are spins alone, and a site's is that within a sphere whose radius is about 0.4 of its atom's shortest bond.", "A label such as F1 counts that element's sites, in the structure's order.", "In our tests on five chlorides and bromides, the gap in r²SCAN with a U was up to 1.5 eV too narrow. We have tested no fluoride, whose gap may be several eV too narrow."], "caution": "Some of these results are doubtful; see the notes after them.", "values": {"magnetic_order": "antiferromagnetic", "kind_of_order_is_decided_in_this_method": true, "net_moment_μB_per_formula_unit": 0.0, "site_moments_μB": {"Co": [2.9, -2.9], "F1": [0.13, -0.13], "F2": [0.08, -0.08], "F3": [0.07, -0.07]}, "list_of_orders": [{"order": "the ground state's order (spins opposed in none of the Co–Co pairs at 3.17 Å, all at 4.74 Å and none at 6.80 Å)", "energy_meV_per_magnetic_atom": -2.0}, {"order": "spins opposed in none of the Co–Co pairs at 3.17 Å, half at 4.74 Å and none at 6.80 Å", "energy_meV_per_magnetic_atom": -1.9}, {"order": "spins opposed in none of the Co–Co pairs at 3.17 Å, half at 4.74 Å and all at 6.80 Å", "energy_meV_per_magnetic_atom": -1.9}, {"order": "spins opposed in half of the Co–Co pairs at 3.17 Å, half at 4.74 Å and all at 6.80 Å", "energy_meV_per_magnetic_atom": -0.5}, {"order": "parallel spins", "energy_meV_per_magnetic_atom": 0}, {"order": "spins opposed in all of the Co–Co pairs at 3.17 Å, none at 4.74 Å and none at 6.80 Å", "energy_meV_per_magnetic_atom": 39}]}, "structure": {"cell": {"a": 6.595, "b": 6.8, "c": 6.331}, "sites": [["Na", "2a", 0, 0, 0], ["Zn", "2d", 0, 0, 0.5], ["Co", "4l", 0, 0.5, 0.2504], ["F", "4i", 0, 0.323, 0], ["F", "4j", 0, 0.3079, 0.5], ["F", "8o", 0.2101, 0, 0.2708]], "relaxed_in": "r²SCAN+U (U = 2.3 eV on Co)", "starting_structure": "a calculated one from the Alexandria database"}, "ground_state": {"method": "r²SCAN+U", "program": "dft", "energy_above_hull_meV_per_atom": 29}, "notes_on_the_results": {"notes": ["By their coarse meshes of k-points, the list's energies can be several meV off.", "Spins are parallel out to 3.17 Å, and opposed in all of the Co–Co pairs at 4.74 Å and in all at 5.70 Å. The spins form alternating (010) layers, 3.4 Å apart.", "This is the lowest state found from 15 collinear starts. The list's distances and energies, per Co, are from rougher runs with fewer k-points, on the structure relaxed from parallel spins. With the full k-points, and relaxed only where that promised a gain, this state lies 2.0 meV per Co below parallel spins. Relaxing this order promised next to no gain, so its structure is the one to which the parallel start relaxed. The list leaves out further states, from +0.5 up.", "The electrons with a U may settle in several states, and this is the lowest that a search found in this cell."]}}